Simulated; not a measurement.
{"formula": "SrTiF5", "space_group": "C2/c", "property": "refractive index and optical absorption", "method": {"name": "r²SCAN+U by independent particles, moved to HSE06's gap, without excitons, local fields, phonons or spin–orbit coupling", "program": "dft", "known_error": "We have no test on magnets, and in our tests on 54 other crystals with direct gaps over 1.2 eV, it missed the refractive index measured below the gap by 3% on average."}, "notes": ["In a magnet one shift for all transitions is crude, and those within an ion's own shell, which colour many such crystals, are missing.", "The onsets share the error of HSE06's gap. In our tests on 44 magnetic insulators of 3d metals, HSE06 missed the measured gap, mostly an edge of absorption, by 0.7 eV on average, and was usually too wide.", "Coordinates of k are in the reciprocal axes of the conventional cell.", "The remaining notes are on the crystal's structure and ground state.", "In our tests on five chlorides and bromides, the gap in r²SCAN with a U was up to 1.5 eV too narrow. We have tested no fluoride, whose gap may be several eV too narrow.", "r²SCAN+U can choose the wrong magnetic order, or give one to a crystal that really has none.", "A U can give moments to a compound with one d electron that really has none, as it does the metal SrVO₃, and VO₂, whose ions really pair."], "caution": "Some of these results are doubtful; see the notes after them.", "structure": {"cell": {"a": 6.808, "b": 7.237, "c": 7.594, "beta": 96.72}, "sites": [["Sr", "4e", 0, 0.485, 0.25], ["Ti", "4a", 0, 0, 0], ["F", "4e", 0, 0.1229, 0.25], ["F", "8f", 0.1125, 0.2128, 0.6177], ["F", "8f", 0.2172, 0.4321, 0.0176]], "relaxed_in": "r²SCAN+U (U = 1.4 eV on Ti)", "starting_structure": "a calculated one from the Alexandria database"}, "values": {"refractive_index_at_long_wavelengths": 1.54, "electronic_permittivity": 2.36, "refractive_index_at_589_nm": 1.55, "refractive_index_at_589_nm_by_polarisation": {"at 40° from a": 1.53, "along b": 1.55, "at 47° from c": 1.56}, "birefringence_at_long_wavelengths": 0.024, "birefringence_at_589_nm": 0.026, "abbe_number": 69, "onset_of_direct_absorption_at_1_per_μm_eV": 4.23, "onset_above_band_gap_eV": 0.68, "onset_of_direct_absorption_at_10_per_μm_eV": 7.66, "direct_absorption_at_589_nm_per_μm": 0, "efficiency_of_an_ideal_solar_cell_0.5_μm_thick_by_direct_absorption_percent": 0.1}, "ground_state": {"method": "r²SCAN+U", "program": "dft", "energy_above_hull_meV_per_atom": 31, "magnetic_order": "antiferromagnetic", "kind_of_order_is_decided_in_this_method": false}, "notes_on_the_results": {"notes": ["Every transition is moved up by 1.27 eV, which makes the least direct gap 3.58 eV, as in HSE06. The band gap in HSE06 is 3.55 eV, and without phonons nothing is absorbed between the two.", "The transition across r²SCAN+U's least direct gap, at the zone-boundary point k = (0.5, 0.5, 0), is forbidden or nearly so: its Kane energy 2|p|²/m is under 0.01 eV. No transition at that point up to 3.0 eV higher has a mean Kane energy of 1 eV.", "Direct absorption that is under 1 per μm, but can still matter in a thick piece, begins at the least direct gap of 3.58 eV.", "Some polarisation reaches 1 per μm at 4.22 eV, but from 6.18 to 7.32 eV none does, and only at 7.56 eV do they all. The first polarisation lies along c and the last at 34° from a, 47° apart. In between, the strongest absorption falls back to 0.00 per μm, at 4.64 eV.", "Up to 11 eV, the mean ε₂, smoothed by 0.1 eV, has peaks of 0.10 at 4.3 eV, 1.3 at 8.4 eV and 1.3 at 8.9 eV.", "A weaker band lies below the main absorption, and the onset at 1 per μm may be either's.", "The remaining notes are on the crystal's structure and ground state.", "Another structure of this formula, one from the Materials Project in space group P2_1/c, lies 26 meV per atom below the crystal.", "The magnetic order is undecided, since the lowest states are too close to rank with confidence.", "The gap depends on the order: in r²SCAN+U and on the same k-points, another state, with a net moment of 1.0 μB per formula unit, has a gap that is 0.13 eV narrower."]}, "run_times": {"this_property": ["HSE06 single point with band energies (14 atoms, 45 k-points, bands at 5 k-points, spin-polarised): 41 s on 16 vCPUs (AMD EPYC).", "r²SCAN+U single point with independent-particle optics (14 atoms, 216 k-points, 118 bands, k·p interpolation between the k-points, spin-polarised): 56 s on 16 vCPUs (AMD EPYC).", "r²SCAN+U single point with independent-particle optics (14 atoms, 216 k-points, 1 k-point for the optics, 41 empty bands, spin-polarised): 40 s on 16 vCPUs (AMD EPYC).", "Together these used 37 vCPU-minutes."]}}